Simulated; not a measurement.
{"formula": "KNa4Cl5", "space_group": "R-3m", "property": "effective masses", "method": {"name": "r²SCAN without spin–orbit coupling or phonons, as the bare bands' conductivity masses, averaged over each edge's carriers at 300 K", "program": "The DFT code and BoltzTraP2 26.3.1", "known_error": "We have no test on bands as narrow as its holes', whose masses depend strongly on the functional, and whose real carriers often hop as small polarons, while in our tests the electrons' masses of 12 semiconductors were 8% off HSE06's."}, "notes": ["A carrier's mass is the harmonic mean over directions.", "The distance to the next band is the least at one k-point, among the states within 0.1 eV of the edge.", "The remaining notes are on the crystal's structure and ground state.", "The gap of a halide in r²SCAN is typically 25 to 35% too narrow, by our tests."], "values": {"electron_mass_mₑ": 0.43, "electron_density_of_states_mass_mₑ": 0.43, "effective_density_of_conduction_states_at_300_K_per_cm3": 7e+18, "conduction_bottom_at": "Γ", "distance_to_the_next_conduction_band_eV": 0.52, "hole_mass_mₑ": 6.2, "hole_masses_by_direction_mₑ": {"in the ab plane": 5.6, "along c": 7.7}, "hole_density_of_states_mass_mₑ": 5.9, "effective_density_of_valence_states_at_300_K_per_cm3": 3.6e+20, "valence_top_at": "Γ", "distance_to_the_next_valence_band_eV": 0.0}, "structure": {"cell": {"a": 4.048, "c": 50.071}, "sites": [["K", "3a", 0, 0, 0], ["Na", "6c", 0, 0, 0.1984], ["Na", "6c", 0, 0, 0.4046], ["Cl", "3b", 0, 0, 0.5], ["Cl", "6c", 0, 0, 0.1031], ["Cl", "6c", 0, 0, 0.2937]], "relaxed_in": "r²SCAN", "starting_structure": "a calculated one from the Materials Project"}, "ground_state": {"method": "r²SCAN", "program": "dft", "energy_above_hull_meV_per_atom": 12, "magnetic_order": "none"}, "run_times": {"this_property": ["r²SCAN single point with band energies, 3 runs (10 atoms, 49 k-points): from 11 s (bands at 28 k-points) to 17 s (bands at 74 k-points) on 4 vCPUs (Intel Xeon), summing to 44 s.", "r²SCAN single point with band energies, 3 runs (10 atoms, 49 k-points): from 6 s (bands at 98 k-points) to 13 s (bands at 320 k-points) on 16 vCPUs (Intel Xeon), summing to 30 s.", "BoltzTraP2, band interpolation and Boltzmann transport (10 atoms, 14 bands, 236 irreducible k-points): 9 s on 4 vCPUs (AMD EPYC).", "Together these used 12 vCPU-minutes."]}}